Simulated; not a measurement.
{"material": "amorphous Zn₀.₆Ti₀.₄O₁.₄ on GaN", "family": "amorphous insulators on GaN and silicon carbide", "design": {"channel": "GaN", "host": "Zn", "guest": "Ti", "share": 0.4, "nitrogen": 0}, "what": "one periodic stack of amorphous Zn₀.₆Ti₀.₄O₁.₄ and GaN(0001), with two interfaces", "formula": "Ga120Ti21Zn32H18N120O83", "method": "Quenched from the melt with the learned potential PET-MAD, and partly relaxed in r²SCAN with the channel's inner planes held. The barriers use this stack's line-up, HSE06 edges for the channel, and dielectric-dependent PBE0 edges for the vibrating glass. The channel is two mirrored halves, whose backs are capped with hydrogen and face each other across a gap.", "check_against_measurements": {"summary": "Barriers for holes were compared with 18 photoemission values from three groups, mostly of simple oxides on GaN. A change of insulator within one group's values was 0.63 eV off, against 1.03 eV for predicting no change, but among the metal oxides alone it was hardly better than predicting no change. Barriers for electrons failed the same check (1.6 eV off, no better than no change), and oxynitrides, the interface's own dipole and the other properties are unchecked.", "properties": {"barrier for holes": {"bar": "missed, with an error in a change of 0.63 eV, where 0.5 was allowed and predicting no change gives 1.03", "least_change_taken_as_resolved": "0.65 eV"}}, "failed": {"barrier for electrons": "an error in a change of 1.63 eV, against a bar of 0.50 and 1.60 for predicting no change"}}, "known_limit": "Against 12 measured cases on GaN and SiC, ten of this method's conduction edges were within about 0.8 eV, as often high as low. MgO's was about 3 eV too low, and that of an oxide of Al and Ti 1.5 eV too high. So a change in the barrier for electrons between insulators was no better than predicting none.", "caveats": ["By our own rule, a cell is partly crystallised if its cations' strongest Bragg peak is over half a perfect crystal's. Glassy ones have 0.15 to 0.4 of it, and some lie between.", "The hybrid's gaps of these glasses can miss those of real films by about 2 eV either way. Silica's is 9.9 eV against a measured 8.9 (Afanas'ev and Stesmans, 2000), and MgO's barriers on GaN are 2.3 eV for holes and 0.1 for electrons, against a measured 1.2 and 2.8 (Supardan and colleagues, 2019)."], "against_photoemission": "This very pair wasn't compared. In the check's ZnO on GaN, the barrier for holes is 0.71 eV below one group's measured value. This design may miss by another amount.", "quench_ps": 14.1, "partly_crystallised": false, "strongest_bragg_peak_of_the_cations": 0.383, "barriers_ev": {"electrons": 0.721, "holes": 0.917}, "r2scan_gap_at_one_k_point_ev": 2.342, "largest_force_left_ev_angstrom": 0.059, "structure_from_learned_potential": {"lattice_angstrom": [[9.567, 5.524, 0.0], [-9.567, 5.524, 0.0], [0.0, 0.0, 48.523]], "sites_fractional": [["Ga", 0.9969, 0.4992, 0.5786], ["Ga", 0.1682, 0.8324, 0.5779], ["Ga", 0.9976, 0.9975, 0.5781], ["Ga", 0.1681, 0.3358, 0.578], ["Ga", 0.3368, 0.6679, 0.5772], ["Ga", 0.3327, 0.1661, 0.5776], ["Ga", 0.4992, 0.4982, 0.5775], ["Ga", 0.666, 0.8347, 0.578], ["Ga", 0.4987, 0.9998, 0.5789], ["Ga", 0.6657, 0.3346, 0.5777], ["Ga", 0.836, 0.6681, 0.5787], ["Ga", 0.8315, 0.1648, 0.5786], ["N", 0.1666, 0.6641, 0.5653], ["N", 0.3333, 0.9995, 0.5647], ["N", 0.1645, 0.166, 0.5658], ["N", 0.3347, 0.5012, 0.5641], ["N", 0.5008, 0.8356, 0.5645], ["N", 0.4989, 0.3321, 0.5644], ["N", 0.6677, 0.6675, 0.566], ["N", 0.833, 0.9999, 0.5647], ["N", 0.6658, 0.1669, 0.5656], ["N", 0.8321, 0.5004, 0.5646], ["N", 0.0021, 0.8338, 0.5649], ["N", 0.9983, 0.3325, 0.5658], ["Ga", 0.1665, 0.6662, 0.5249], ["Ga", 0.3336, 0.9998, 0.5247], ["Ga", 0.1663, 0.1664, 0.525], ["Ga", 0.3336, 0.5003, 0.5244], ["Ga", 0.5002, 0.834, 0.5246], ["Ga", 0.5, 0.3331, 0.5245], ["Ga", 0.6671, 0.6669, 0.5251], ["Ga", 0.8333, 0.0001, 0.5247], ["Ga", 0.6664, 0.1664, 0.5251], ["Ga", 0.8333, 0.5002, 0.5247], ["Ga", 0.0003, 0.8333, 0.5248], ["Ga", 0.9996, 0.3332, 0.5252], ["N", 0.0, 0.5, 0.5115], ["N", 0.1667, 0.8333, 0.5115], ["N", 0.0, 0.0, 0.5115], ["N", 0.1667, 0.3333, 0.5115], ["N", 0.3333, 0.6667, 0.5115], ["N", 0.3333, 0.1667, 0.5115], ["N", 0.5, 0.5, 0.5115], ["N", 0.6667, 0.8333, 0.5115], ["N", 0.5, 0.0, 0.5115], ["N", 0.6667, 0.3333, 0.5115], ["N", 0.8333, 0.6667, 0.5115], ["N", 0.8333, 0.1667, 0.5115], ["Ga", 0.0, 0.5, 0.4712], ["Ga", 0.1667, 0.8333, 0.4712], ["Ga", 0.0, 0.0, 0.4712], ["Ga", 0.1667, 0.3333, 0.4712], ["Ga", 0.3333, 0.6667, 0.4712], ["Ga", 0.3333, 0.1667, 0.4712], ["Ga", 0.5, 0.5, 0.4712], ["Ga", 0.6667, 0.8333, 0.4712], ["Ga", 0.5, 0.0, 0.4712], ["Ga", 0.6667, 0.3333, 0.4712], ["Ga", 0.8333, 0.6667, 0.4712], ["Ga", 0.8333, 0.1667, 0.4712], ["N", 0.1667, 0.6667, 0.458], ["N", 0.3333, 1.0, 0.458], ["N", 0.1667, 0.1667, 0.458], ["N", 0.3333, 0.5, 0.458], ["N", 0.5, 0.8333, 0.458], ["N", 0.5, 0.3333, 0.458], ["N", 0.6667, 0.6667, 0.458], ["N", 0.8333, 1.0, 0.458], ["N", 0.6667, 0.1667, 0.458], ["N", 0.8333, 0.5, 0.458], ["N", 0.0, 0.8333, 0.458], ["N", 1.0, 0.3333, 0.458], ["Ga", 0.1667, 0.6667, 0.4177], ["Ga", 0.3333, 1.0, 0.4177], ["Ga", 0.1667, 0.1667, 0.4177], ["Ga", 0.3333, 0.5, 0.4177], ["Ga", 0.5, 0.8333, 0.4177], ["Ga", 0.5, 0.3333, 0.4177], ["Ga", 0.6667, 0.6667, 0.4177], ["Ga", 0.8333, 1.0, 0.4177], ["Ga", 0.6667, 0.1667, 0.4177], ["Ga", 0.8333, 0.5, 0.4177], ["Ga", 0.0, 0.8333, 0.4177], ["Ga", 1.0, 0.3333, 0.4177], ["N", 0.0, 0.5, 0.4045], ["N", 0.1667, 0.8333, 0.4045], ["N", 0.0, 0.0, 0.4045], ["N", 0.1667, 0.3333, 0.4045], ["N", 0.3333, 0.6667, 0.4045], ["N", 0.3333, 0.1667, 0.4045], ["N", 0.5, 0.5, 0.4045], ["N", 0.6667, 0.8333, 0.4045], ["N", 0.5, 0.0, 0.4045], ["N", 0.6667, 0.3333, 0.4045], ["N", 0.8333, 0.6667, 0.4045], ["N", 0.8333, 0.1667, 0.4045], ["Ga", 0.0, 0.5, 0.3641], ["Ga", 0.1667, 0.8333, 0.3641], ["Ga", 0.0, 0.0, 0.3641], ["Ga", 0.1667, 0.3333, 0.3641], ["Ga", 0.3333, 0.6667, 0.3641], ["Ga", 0.3333, 0.1667, 0.3641], ["Ga", 0.5, 0.5, 0.3641], ["Ga", 0.6667, 0.8333, 0.3641], ["Ga", 0.5, 0.0, 0.3641], ["Ga", 0.6667, 0.3333, 0.3641], ["Ga", 0.8333, 0.6667, 0.3641], ["Ga", 0.8333, 0.1667, 0.3641], ["N", 0.1667, 0.6667, 0.3509], ["N", 0.3333, 1.0, 0.3509], ["N", 0.1667, 0.1667, 0.3509], ["N", 0.3333, 0.5, 0.3509], ["N", 0.5, 0.8333, 0.3509], ["N", 0.5, 0.3333, 0.3509], ["N", 0.6667, 0.6667, 0.3509], ["N", 0.8333, 1.0, 0.3509], ["N", 0.6667, 0.1667, 0.3509], ["N", 0.8333, 0.5, 0.3509], ["N", 0.0, 0.8333, 0.3509], ["N", 1.0, 0.3333, 0.3509], ["H", 0.3333, 1.0, 0.3299], ["H", 0.1667, 0.1667, 0.3299], ["H", 0.3333, 0.5, 0.3299], ["H", 0.5, 0.8333, 0.3299], ["H", 0.6667, 0.6667, 0.3299], ["H", 0.6667, 0.1667, 0.3299], ["H", 0.8333, 0.5, 0.3299], ["H", 0.0, 0.8333, 0.3299], ["H", 1.0, 0.3333, 0.3299], ["Ga", 0.0016, 0.5038, 0.001], ["Ga", 0.1687, 0.8355, 0.9995], ["Ga", 0.9979, 0.0012, 0.999], ["Ga", 0.167, 0.3378, 0.0002], ["Ga", 0.3361, 0.669, 0.0019], ["Ga", 0.3353, 0.1714, 0.0004], ["Ga", 0.498, 0.5003, 0.0007], ["Ga", 0.6688, 0.8364, 0.0015], ["Ga", 0.4994, 0.9979, 0.9988], ["Ga", 0.6639, 0.3347, 0.9995], ["Ga", 0.832, 0.6643, 0.9993], ["Ga", 0.8356, 0.1706, 0.0007], ["N", 0.1688, 0.6703, 0.0135], ["N", 0.3347, 0.0018, 0.0127], ["N", 0.1648, 0.1681, 0.0122], ["N", 0.3333, 0.5013, 0.0145], ["N", 0.5024, 0.8365, 0.0141], ["N", 0.5009, 0.3365, 0.0141], ["N", 0.6668, 0.6677, 0.0127], ["N", 0.8344, 0.0031, 0.0138], ["N", 0.6648, 0.1669, 0.0119], ["N", 0.8322, 0.4993, 0.0134], ["N", 0.0001, 0.8342, 0.012], ["N", 0.0006, 0.3368, 0.0139], ["Ga", 0.1669, 0.6673, 0.0537], ["Ga", 0.3338, 0.0, 0.0531], ["Ga", 0.1663, 0.1668, 0.053], ["Ga", 0.3333, 0.4999, 0.054], ["Ga", 0.5005, 0.8342, 0.0539], ["Ga", 0.5003, 0.3338, 0.0538], ["Ga", 0.6667, 0.6665, 0.0533], ["Ga", 0.834, 0.0006, 0.0537], ["Ga", 0.6661, 0.1666, 0.0529], ["Ga", 0.833, 0.4998, 0.0534], ["Ga", 0.0001, 0.8335, 0.0528], ["Ga", 0.0004, 0.3339, 0.0537], ["N", 0.0, 0.5, 0.0667], ["N", 0.1667, 0.8333, 0.0667], ["N", 0.0, 0.0, 0.0667], ["N", 0.1667, 0.3333, 0.0667], ["N", 0.3333, 0.6667, 0.0667], ["N", 0.3333, 0.1667, 0.0667], ["N", 0.5, 0.5, 0.0667], ["N", 0.6667, 0.8333, 0.0667], ["N", 0.5, 0.0, 0.0667], ["N", 0.6667, 0.3333, 0.0667], ["N", 0.8333, 0.6667, 0.0667], ["N", 0.8333, 0.1667, 0.0667], ["Ga", 0.0, 0.5, 0.107], ["Ga", 0.1667, 0.8333, 0.107], ["Ga", 0.0, 0.0, 0.107], ["Ga", 0.1667, 0.3333, 0.107], ["Ga", 0.3333, 0.6667, 0.107], ["Ga", 0.3333, 0.1667, 0.107], ["Ga", 0.5, 0.5, 0.107], ["Ga", 0.6667, 0.8333, 0.107], ["Ga", 0.5, 0.0, 0.107], ["Ga", 0.6667, 0.3333, 0.107], ["Ga", 0.8333, 0.6667, 0.107], ["Ga", 0.8333, 0.1667, 0.107], ["N", 0.1667, 0.6667, 0.1202], ["N", 0.3333, 1.0, 0.1202], ["N", 0.1667, 0.1667, 0.1202], ["N", 0.3333, 0.5, 0.1202], ["N", 0.5, 0.8333, 0.1202], ["N", 0.5, 0.3333, 0.1202], ["N", 0.6667, 0.6667, 0.1202], ["N", 0.8333, 1.0, 0.1202], ["N", 0.6667, 0.1667, 0.1202], ["N", 0.8333, 0.5, 0.1202], ["N", 0.0, 0.8333, 0.1202], ["N", 1.0, 0.3333, 0.1202], ["Ga", 0.1667, 0.6667, 0.1606], ["Ga", 0.3333, 1.0, 0.1606], ["Ga", 0.1667, 0.1667, 0.1606], ["Ga", 0.3333, 0.5, 0.1606], ["Ga", 0.5, 0.8333, 0.1606], ["Ga", 0.5, 0.3333, 0.1606], ["Ga", 0.6667, 0.6667, 0.1606], ["Ga", 0.8333, 1.0, 0.1606], ["Ga", 0.6667, 0.1667, 0.1606], ["Ga", 0.8333, 0.5, 0.1606], ["Ga", 0.0, 0.8333, 0.1606], ["Ga", 1.0, 0.3333, 0.1606], ["N", 0.0, 0.5, 0.1738], ["N", 0.1667, 0.8333, 0.1738], ["N", 0.0, 0.0, 0.1738], ["N", 0.1667, 0.3333, 0.1738], ["N", 0.3333, 0.6667, 0.1738], ["N", 0.3333, 0.1667, 0.1738], ["N", 0.5, 0.5, 0.1738], ["N", 0.6667, 0.8333, 0.1738], ["N", 0.5, 0.0, 0.1738], ["N", 0.6667, 0.3333, 0.1738], ["N", 0.8333, 0.6667, 0.1738], ["N", 0.8333, 0.1667, 0.1738], ["Ga", 0.0, 0.5, 0.2141], ["Ga", 0.1667, 0.8333, 0.2141], ["Ga", 0.0, 0.0, 0.2141], ["Ga", 0.1667, 0.3333, 0.2141], ["Ga", 0.3333, 0.6667, 0.2141], ["Ga", 0.3333, 0.1667, 0.2141], ["Ga", 0.5, 0.5, 0.2141], ["Ga", 0.6667, 0.8333, 0.2141], ["Ga", 0.5, 0.0, 0.2141], ["Ga", 0.6667, 0.3333, 0.2141], ["Ga", 0.8333, 0.6667, 0.2141], ["Ga", 0.8333, 0.1667, 0.2141], ["N", 0.1667, 0.6667, 0.2273], ["N", 0.3333, 1.0, 0.2273], ["N", 0.1667, 0.1667, 0.2273], ["N", 0.3333, 0.5, 0.2273], ["N", 0.5, 0.8333, 0.2273], ["N", 0.5, 0.3333, 0.2273], ["N", 0.6667, 0.6667, 0.2273], ["N", 0.8333, 1.0, 0.2273], ["N", 0.6667, 0.1667, 0.2273], ["N", 0.8333, 0.5, 0.2273], ["N", 0.0, 0.8333, 0.2273], ["N", 1.0, 0.3333, 0.2273], ["H", 0.3333, 1.0, 0.2483], ["H", 0.1667, 0.1667, 0.2483], ["H", 0.3333, 0.5, 0.2483], ["H", 0.5, 0.8333, 0.2483], ["H", 0.6667, 0.6667, 0.2483], ["H", 0.6667, 0.1667, 0.2483], ["H", 0.8333, 0.5, 0.2483], ["H", 0.0, 0.8333, 0.2483], ["H", 1.0, 0.3333, 0.2483], ["Zn", 0.1804, 0.5495, 0.8403], ["O", 0.1725, 0.3786, 0.9629], ["O", 0.1297, 0.9292, 0.8708], ["Zn", 0.2022, 0.0505, 0.8396], ["O", 0.9618, 0.6592, 0.6613], ["O", 0.9633, 0.968, 0.6161], ["O", 0.675, 0.9697, 0.9168], ["Ti", 0.9792, 0.8294, 0.641], ["O", 0.5564, 0.6821, 0.8124], ["Zn", 0.6641, 0.1066, 0.7614], ["O", 0.6727, 0.8577, 0.9631], ["Zn", 0.3503, 0.0138, 0.9432], ["Ti", 0.7904, 0.484, 0.9374], ["O", 0.8656, 0.1845, 0.963], ["O", 0.8278, 0.354, 0.6603], ["O", 0.8182, 0.1435, 0.6168], ["Ti", 0.324, 0.148, 0.7266], ["O", 0.6504, 0.4579, 0.9168], ["O", 0.3877, 0.4084, 0.764], ["Zn", 0.2113, 0.3588, 0.7414], ["O", 0.8405, 0.839, 0.6595], ["Ti", 0.3502, 0.0344, 0.7925], ["Zn", 0.5026, 0.4843, 0.7252], ["O", 0.1886, 0.435, 0.873], ["O", 0.6576, 0.8531, 0.6161], ["O", 0.0739, 0.3974, 0.7589], ["Zn", 0.1068, 0.7575, 0.8819], ["O", 0.046, 0.3413, 0.7011], ["Ti", 0.4956, 0.3396, 0.6419], ["Zn", 0.3987, 0.5461, 0.7895], ["O", 0.6458, 0.7936, 0.7523], ["O", 0.3651, 0.1739, 0.8154], ["Zn", 0.0235, 0.0007, 0.8847], ["O", 0.4374, 0.1672, 0.9161], ["O", 0.1248, 0.9299, 0.8063], ["O", 0.4505, 0.4635, 0.8573], ["Ti", 0.5133, 0.8279, 0.6397], ["Zn", 0.0207, 0.1449, 0.6991], ["Ti", 0.9982, 0.3553, 0.9376], ["Zn", 0.1723, 0.6605, 0.6324], ["Ti", 0.48, 0.3137, 0.9354], ["O", 0.1619, 0.5205, 0.9238], ["O", 0.5028, 0.1063, 0.7722], ["O", 0.7016, 0.0223, 0.7913], ["Zn", 0.294, 0.2506, 0.7883], ["Ti", 0.7803, 0.8145, 0.7299], ["O", 0.8732, 0.5005, 0.7261], ["Ti", 0.5265, 0.6476, 0.8486], ["Zn", 0.6591, 0.1664, 0.6372], ["O", 0.666, 0.9865, 0.6606], ["Ti", 0.3316, 0.4858, 0.637], ["O", 0.5035, 0.3088, 0.7213], ["O", 0.3496, 0.3765, 0.9161], ["O", 0.9255, 0.8166, 0.7503], ["O", 0.4793, 0.4738, 0.6152], ["O", 0.9834, 0.1985, 0.9186], ["Zn", 0.5722, 0.8314, 0.787], ["Zn", 0.6839, 0.3359, 0.7177], ["Ti", 0.8303, 0.4934, 0.639], ["O", 0.8953, 0.0561, 0.8665], ["O", 0.7364, 0.1928, 0.7261], ["O", 0.1801, 0.1901, 0.8639], ["O", 0.369, 0.3717, 0.66], ["Zn", 0.0281, 0.2514, 0.8587], ["O", 0.1797, 0.8336, 0.6162], ["Zn", 0.0485, 0.9784, 0.7748], ["O", 0.9664, 0.9862, 0.9612], ["Zn", 0.4538, 0.8849, 0.8414], ["O", 0.4843, 0.964, 0.9602], ["O", 0.859, 0.6721, 0.6165], ["O", 0.6758, 0.7629, 0.8691], ["Zn", 0.4561, 0.7199, 0.7345], ["O", 0.1935, 0.3663, 0.6153], ["Ti", 0.3232, 0.0129, 0.6387], ["O", 0.3075, 0.0014, 0.7073], ["O", 0.005, 0.5191, 0.9629], ["Zn", 0.691, 0.0221, 0.701], ["Zn", 0.9073, 0.8028, 0.9379], ["Ti", 0.7285, 0.938, 0.8812], ["O", 0.364, 0.6769, 0.9641], ["O", 0.986, 0.5109, 0.6166], ["O", 0.3826, 0.7037, 0.7712], ["O", 0.1823, 0.8342, 0.9608], ["O", 0.3562, 0.8567, 0.6599], ["O", 0.8757, 0.9146, 0.9117], ["Zn", 0.767, 0.1047, 0.8262], ["Zn", 0.1099, 0.7569, 0.817], ["O", 0.4977, 0.6776, 0.6583], ["Zn", 0.9356, 0.3497, 0.7308], ["O", 0.9624, 0.1416, 0.6611], ["O", 0.6534, 0.3501, 0.9616], ["O", 0.257, 0.0675, 0.7602], ["O", 0.4564, 0.6769, 0.919], ["Ti", 0.3333, 0.8581, 0.6972], ["O", 0.2582, 0.7827, 0.91], ["O", 0.3554, 0.1775, 0.9633], ["O", 0.3453, 0.1597, 0.6156], ["O", 0.4819, 0.1703, 0.6568], ["O", 0.6698, 0.3451, 0.6162], ["O", 0.6354, 0.991, 0.8553], ["O", 0.4633, 0.481, 0.963], ["O", 0.6602, 0.4843, 0.6578], ["O", 0.4943, 0.8843, 0.7128], ["O", 0.0959, 0.1674, 0.7831], ["Ti", 0.3379, 0.5098, 0.9437], ["O", 0.4915, 0.9946, 0.6174], ["O", 0.2185, 0.4808, 0.8082], ["O", 0.9359, 0.2732, 0.8279], ["O", 0.6761, 0.6498, 0.7099], ["O", 0.1847, 0.6861, 0.7068], ["O", 0.8645, 0.3763, 0.9217], ["O", 0.1948, 0.197, 0.7182], ["O", 0.1568, 0.9617, 0.6561], ["Ti", 0.5286, 0.837, 0.9423], ["Zn", 0.2199, 0.5262, 0.6952], ["Zn", 0.302, 0.6452, 0.8937], ["Ti", 0.1267, 0.6788, 0.9371], ["Ti", 0.3, 0.3585, 0.8789], ["Zn", 0.9476, 0.6546, 0.7545], ["O", 0.1859, 0.5156, 0.6564], ["O", 0.9789, 0.6735, 0.9187], ["Ti", 0.8632, 0.044, 0.9387], ["Zn", 0.9899, 0.6084, 0.6961], ["O", 0.8227, 0.6452, 0.9615], ["Zn", 0.0468, 0.3004, 0.7957], ["Zn", 0.1811, 0.588, 0.7765], ["O", 0.3548, 0.6754, 0.6158], ["O", 0.3452, 0.8944, 0.8145], ["O", 0.3582, 0.5335, 0.719], ["O", 0.1011, 0.6578, 0.8495], ["Ti", 0.8377, 0.0099, 0.6386], ["O", 0.393, 0.6989, 0.857], ["Zn", 0.6626, 0.6589, 0.6688], ["O", 0.0535, 0.6495, 0.783], ["O", 0.8413, 0.9871, 0.7135], ["Zn", 0.9972, 0.3371, 0.6595]]}, "structure_after_r2scan": {"lattice_angstrom": [[9.567, 5.524, 0.0], [-9.567, 5.524, 0.0], [0.0, 0.0, 48.523]], "sites_fractional": [["Ga", 0.9975, 0.4988, 0.5785], ["Ga", 0.169, 0.832, 0.578], ["Ga", 0.9979, 0.9969, 0.5782], ["Ga", 0.1686, 0.3355, 0.5782], ["Ga", 0.3372, 0.6676, 0.5774], ["Ga", 0.3334, 0.1656, 0.5776], ["Ga", 0.4994, 0.4977, 0.5777], ["Ga", 0.6662, 0.8344, 0.5781], ["Ga", 0.4995, 0.9997, 0.5792], ["Ga", 0.6662, 0.3344, 0.5775], ["Ga", 0.8367, 0.6675, 0.5786], ["Ga", 0.8322, 0.1641, 0.5787], ["N", 0.1673, 0.6639, 0.5653], ["N", 0.3341, 0.9994, 0.5647], ["N", 0.1652, 0.1657, 0.5659], ["N", 0.3352, 0.501, 0.5642], ["N", 0.5012, 0.8354, 0.5646], ["N", 0.4993, 0.332, 0.5644], ["N", 0.668, 0.6672, 0.5661], ["N", 0.8334, 0.9991, 0.5647], ["N", 0.6666, 0.1666, 0.5656], ["N", 0.8329, 0.5002, 0.5645], ["N", 0.0027, 0.8336, 0.5649], ["N", 0.999, 0.3321, 0.5658], ["Ga", 0.1667, 0.6662, 0.525], ["Ga", 0.3337, 0.9998, 0.5248], ["Ga", 0.1664, 0.1665, 0.5251], ["Ga", 0.3336, 0.5003, 0.5245], ["Ga", 0.5002, 0.834, 0.5247], ["Ga", 0.5, 0.3332, 0.5245], ["Ga", 0.6671, 0.6669, 0.5252], ["Ga", 0.8334, 0.0, 0.5248], ["Ga", 0.6665, 0.1664, 0.5252], ["Ga", 0.8334, 0.5002, 0.5247], ["Ga", 0.0005, 0.8334, 0.5249], ["Ga", 0.9997, 0.3332, 0.5252], ["N", 0.0, 0.5, 0.5115], ["N", 0.1667, 0.8333, 0.5115], ["N", 0.0, 0.0, 0.5115], ["N", 0.1667, 0.3333, 0.5115], ["N", 0.3333, 0.6667, 0.5115], ["N", 0.3333, 0.1667, 0.5115], ["N", 0.5, 0.5, 0.5115], ["N", 0.6667, 0.8333, 0.5115], ["N", 0.5, 0.0, 0.5115], ["N", 0.6667, 0.3333, 0.5115], ["N", 0.8333, 0.6667, 0.5115], ["N", 0.8333, 0.1667, 0.5115], ["Ga", 0.0, 0.5, 0.4712], ["Ga", 0.1667, 0.8333, 0.4712], ["Ga", 0.0, 0.0, 0.4712], ["Ga", 0.1667, 0.3333, 0.4712], ["Ga", 0.3333, 0.6667, 0.4712], ["Ga", 0.3333, 0.1667, 0.4712], ["Ga", 0.5, 0.5, 0.4712], ["Ga", 0.6667, 0.8333, 0.4712], ["Ga", 0.5, 0.0, 0.4712], ["Ga", 0.6667, 0.3333, 0.4712], ["Ga", 0.8333, 0.6667, 0.4712], ["Ga", 0.8333, 0.1667, 0.4712], ["N", 0.1667, 0.6667, 0.458], ["N", 0.3333, 1.0, 0.458], ["N", 0.1667, 0.1667, 0.458], ["N", 0.3333, 0.5, 0.458], ["N", 0.5, 0.8333, 0.458], ["N", 0.5, 0.3333, 0.458], ["N", 0.6667, 0.6667, 0.458], ["N", 0.8333, 1.0, 0.458], ["N", 0.6667, 0.1667, 0.458], ["N", 0.8333, 0.5, 0.458], ["N", 0.0, 0.8333, 0.458], ["N", 1.0, 0.3333, 0.458], ["Ga", 0.1667, 0.6667, 0.4177], ["Ga", 0.3333, 1.0, 0.4177], ["Ga", 0.1667, 0.1667, 0.4177], ["Ga", 0.3333, 0.5, 0.4177], ["Ga", 0.5, 0.8333, 0.4177], ["Ga", 0.5, 0.3333, 0.4177], ["Ga", 0.6667, 0.6667, 0.4177], ["Ga", 0.8333, 1.0, 0.4177], ["Ga", 0.6667, 0.1667, 0.4177], ["Ga", 0.8333, 0.5, 0.4177], ["Ga", 0.0, 0.8333, 0.4177], ["Ga", 1.0, 0.3333, 0.4177], ["N", 0.0, 0.5, 0.4045], ["N", 0.1667, 0.8333, 0.4045], ["N", 0.0, 0.0, 0.4045], ["N", 0.1667, 0.3333, 0.4045], ["N", 0.3333, 0.6667, 0.4045], ["N", 0.3333, 0.1667, 0.4045], ["N", 0.5, 0.5, 0.4045], ["N", 0.6667, 0.8333, 0.4045], ["N", 0.5, 0.0, 0.4045], ["N", 0.6667, 0.3333, 0.4045], ["N", 0.8333, 0.6667, 0.4045], ["N", 0.8333, 0.1667, 0.4045], ["Ga", 0.0, 0.5, 0.3641], ["Ga", 0.1667, 0.8333, 0.3641], ["Ga", 0.0, 0.0, 0.3641], ["Ga", 0.1667, 0.3333, 0.3641], ["Ga", 0.3333, 0.6667, 0.3641], ["Ga", 0.3333, 0.1667, 0.3641], ["Ga", 0.5, 0.5, 0.3641], ["Ga", 0.6667, 0.8333, 0.3641], ["Ga", 0.5, 0.0, 0.3641], ["Ga", 0.6667, 0.3333, 0.3641], ["Ga", 0.8333, 0.6667, 0.3641], ["Ga", 0.8333, 0.1667, 0.3641], ["N", 0.1667, 0.6667, 0.3509], ["N", 0.3333, 1.0, 0.3509], ["N", 0.1667, 0.1667, 0.3509], ["N", 0.3333, 0.5, 0.3509], ["N", 0.5, 0.8333, 0.3509], ["N", 0.5, 0.3333, 0.3509], ["N", 0.6667, 0.6667, 0.3509], ["N", 0.8333, 1.0, 0.3509], ["N", 0.6667, 0.1667, 0.3509], ["N", 0.8333, 0.5, 0.3509], ["N", 0.0, 0.8333, 0.3509], ["N", 1.0, 0.3333, 0.3509], ["H", 0.3333, 1.0, 0.3299], ["H", 0.1667, 0.1667, 0.3299], ["H", 0.3333, 0.5, 0.3299], ["H", 0.5, 0.8333, 0.3299], ["H", 0.6667, 0.6667, 0.3299], ["H", 0.6667, 0.1667, 0.3299], ["H", 0.8333, 0.5, 0.3299], ["H", 0.0, 0.8333, 0.3299], ["H", 1.0, 0.3333, 0.3299], ["Ga", 0.0008, 0.5025, 0.0008], ["Ga", 0.1679, 0.834, 0.9993], ["Ga", 0.9972, 0.9996, 0.999], ["Ga", 0.1662, 0.3366, 0.0001], ["Ga", 0.3359, 0.6676, 0.002], ["Ga", 0.3348, 0.1697, 0.0], ["Ga", 0.4972, 0.4986, 0.0006], ["Ga", 0.6682, 0.8353, 0.0014], ["Ga", 0.4983, 0.9961, 0.9986], ["Ga", 0.6634, 0.3336, 0.9996], ["Ga", 0.8313, 0.663, 0.9992], ["Ga", 0.8352, 0.1692, 0.0007], ["N", 0.1685, 0.6691, 0.0134], ["N", 0.334, 0.0002, 0.0125], ["N", 0.1647, 0.167, 0.0121], ["N", 0.3328, 0.4999, 0.0145], ["N", 0.5021, 0.8356, 0.0141], ["N", 0.5002, 0.335, 0.014], ["N", 0.6662, 0.6665, 0.0126], ["N", 0.834, 0.0021, 0.0138], ["N", 0.6643, 0.1655, 0.0117], ["N", 0.8317, 0.4983, 0.0134], ["N", 0.9994, 0.8327, 0.012], ["N", 0.0, 0.3358, 0.0138], ["Ga", 0.1668, 0.6672, 0.0535], ["Ga", 0.3336, 0.9998, 0.053], ["Ga", 0.1663, 0.1667, 0.0529], ["Ga", 0.3332, 0.4997, 0.054], ["Ga", 0.5005, 0.8342, 0.0539], ["Ga", 0.5002, 0.3336, 0.0537], ["Ga", 0.6666, 0.6663, 0.0532], ["Ga", 0.8339, 0.0005, 0.0537], ["Ga", 0.6659, 0.1663, 0.0528], ["Ga", 0.8329, 0.4997, 0.0534], ["Ga", 1.0, 0.8333, 0.0528], ["Ga", 0.0003, 0.3339, 0.0537], ["N", 0.0, 0.5, 0.0667], ["N", 0.1667, 0.8333, 0.0667], ["N", 0.0, 0.0, 0.0667], ["N", 0.1667, 0.3333, 0.0667], ["N", 0.3333, 0.6667, 0.0667], ["N", 0.3333, 0.1667, 0.0667], ["N", 0.5, 0.5, 0.0667], ["N", 0.6667, 0.8333, 0.0667], ["N", 0.5, 0.0, 0.0667], ["N", 0.6667, 0.3333, 0.0667], ["N", 0.8333, 0.6667, 0.0667], ["N", 0.8333, 0.1667, 0.0667], ["Ga", 0.0, 0.5, 0.107], ["Ga", 0.1667, 0.8333, 0.107], ["Ga", 0.0, 0.0, 0.107], ["Ga", 0.1667, 0.3333, 0.107], ["Ga", 0.3333, 0.6667, 0.107], ["Ga", 0.3333, 0.1667, 0.107], ["Ga", 0.5, 0.5, 0.107], ["Ga", 0.6667, 0.8333, 0.107], ["Ga", 0.5, 0.0, 0.107], ["Ga", 0.6667, 0.3333, 0.107], ["Ga", 0.8333, 0.6667, 0.107], ["Ga", 0.8333, 0.1667, 0.107], ["N", 0.1667, 0.6667, 0.1202], ["N", 0.3333, 1.0, 0.1202], ["N", 0.1667, 0.1667, 0.1202], ["N", 0.3333, 0.5, 0.1202], ["N", 0.5, 0.8333, 0.1202], ["N", 0.5, 0.3333, 0.1202], ["N", 0.6667, 0.6667, 0.1202], ["N", 0.8333, 1.0, 0.1202], ["N", 0.6667, 0.1667, 0.1202], ["N", 0.8333, 0.5, 0.1202], ["N", 0.0, 0.8333, 0.1202], ["N", 1.0, 0.3333, 0.1202], ["Ga", 0.1667, 0.6667, 0.1606], ["Ga", 0.3333, 1.0, 0.1606], ["Ga", 0.1667, 0.1667, 0.1606], ["Ga", 0.3333, 0.5, 0.1606], ["Ga", 0.5, 0.8333, 0.1606], ["Ga", 0.5, 0.3333, 0.1606], ["Ga", 0.6667, 0.6667, 0.1606], ["Ga", 0.8333, 1.0, 0.1606], ["Ga", 0.6667, 0.1667, 0.1606], ["Ga", 0.8333, 0.5, 0.1606], ["Ga", 0.0, 0.8333, 0.1606], ["Ga", 1.0, 0.3333, 0.1606], ["N", 0.0, 0.5, 0.1738], ["N", 0.1667, 0.8333, 0.1738], ["N", 0.0, 0.0, 0.1738], ["N", 0.1667, 0.3333, 0.1738], ["N", 0.3333, 0.6667, 0.1738], ["N", 0.3333, 0.1667, 0.1738], ["N", 0.5, 0.5, 0.1738], ["N", 0.6667, 0.8333, 0.1738], ["N", 0.5, 0.0, 0.1738], ["N", 0.6667, 0.3333, 0.1738], ["N", 0.8333, 0.6667, 0.1738], ["N", 0.8333, 0.1667, 0.1738], ["Ga", 0.0, 0.5, 0.2141], ["Ga", 0.1667, 0.8333, 0.2141], ["Ga", 0.0, 0.0, 0.2141], ["Ga", 0.1667, 0.3333, 0.2141], ["Ga", 0.3333, 0.6667, 0.2141], ["Ga", 0.3333, 0.1667, 0.2141], ["Ga", 0.5, 0.5, 0.2141], ["Ga", 0.6667, 0.8333, 0.2141], ["Ga", 0.5, 0.0, 0.2141], ["Ga", 0.6667, 0.3333, 0.2141], ["Ga", 0.8333, 0.6667, 0.2141], ["Ga", 0.8333, 0.1667, 0.2141], ["N", 0.1667, 0.6667, 0.2273], ["N", 0.3333, 1.0, 0.2273], ["N", 0.1667, 0.1667, 0.2273], ["N", 0.3333, 0.5, 0.2273], ["N", 0.5, 0.8333, 0.2273], ["N", 0.5, 0.3333, 0.2273], ["N", 0.6667, 0.6667, 0.2273], ["N", 0.8333, 1.0, 0.2273], ["N", 0.6667, 0.1667, 0.2273], ["N", 0.8333, 0.5, 0.2273], ["N", 0.0, 0.8333, 0.2273], ["N", 1.0, 0.3333, 0.2273], ["H", 0.3333, 1.0, 0.2483], ["H", 0.1667, 0.1667, 0.2483], ["H", 0.3333, 0.5, 0.2483], ["H", 0.5, 0.8333, 0.2483], ["H", 0.6667, 0.6667, 0.2483], ["H", 0.6667, 0.1667, 0.2483], ["H", 0.8333, 0.5, 0.2483], ["H", 0.0, 0.8333, 0.2483], ["H", 1.0, 0.3333, 0.2483], ["Zn", 0.1794, 0.5443, 0.8401], ["O", 0.1702, 0.3753, 0.9629], ["O", 0.1227, 0.9187, 0.87], ["Zn", 0.2002, 0.0446, 0.8396], ["O", 0.9624, 0.6549, 0.6611], ["O", 0.9629, 0.9649, 0.616], ["O", 0.6731, 0.9641, 0.9168], ["Ti", 0.979, 0.8265, 0.6407], ["O", 0.5581, 0.6745, 0.8132], ["Zn", 0.6727, 0.1025, 0.7628], ["O", 0.6722, 0.8553, 0.963], ["Zn", 0.3496, 0.0112, 0.9428], ["Ti", 0.7881, 0.4797, 0.9373], ["O", 0.8647, 0.1812, 0.9629], ["O", 0.8246, 0.3456, 0.6588], ["O", 0.8193, 0.1401, 0.6167], ["Ti", 0.3235, 0.1438, 0.7253], ["O", 0.6472, 0.4547, 0.9169], ["O", 0.3955, 0.4096, 0.7643], ["Zn", 0.2093, 0.3463, 0.7433], ["O", 0.8394, 0.8356, 0.6591], ["Ti", 0.36, 0.0375, 0.7937], ["Zn", 0.5016, 0.4812, 0.7253], ["O", 0.1867, 0.4287, 0.8731], ["O", 0.6573, 0.8515, 0.6161], ["O", 0.0751, 0.3959, 0.7589], ["Zn", 0.099, 0.747, 0.8816], ["O", 0.0392, 0.3354, 0.7007], ["Ti", 0.4966, 0.3375, 0.6417], ["Zn", 0.3992, 0.5425, 0.7901], ["O", 0.6443, 0.7839, 0.7522], ["O", 0.3639, 0.1729, 0.8163], ["Zn", 0.0221, 0.9959, 0.8842], ["O", 0.4369, 0.1654, 0.9156], ["O", 0.1237, 0.9308, 0.8057], ["O", 0.4492, 0.459, 0.8582], ["Ti", 0.5121, 0.824, 0.6398], ["Zn", 0.0168, 0.1412, 0.6993], ["Ti", 0.9959, 0.3503, 0.9376], ["Zn", 0.1716, 0.6585, 0.633], ["Ti", 0.4788, 0.3114, 0.9351], ["O", 0.1597, 0.5168, 0.9239], ["O", 0.5247, 0.1155, 0.7784], ["O", 0.7128, 0.0137, 0.7914], ["Zn", 0.3029, 0.2486, 0.7876], ["Ti", 0.7805, 0.809, 0.7297], ["O", 0.8704, 0.495, 0.7265], ["Ti", 0.5265, 0.6431, 0.8495], ["Zn", 0.6612, 0.1644, 0.6382], ["O", 0.6646, 0.9822, 0.6608], ["Ti", 0.3316, 0.4827, 0.6373], ["O", 0.5015, 0.3042, 0.721], ["O", 0.3472, 0.3728, 0.9165], ["O", 0.9293, 0.8154, 0.7495], ["O", 0.4788, 0.473, 0.6153], ["O", 0.9791, 0.1941, 0.9185], ["Zn", 0.5805, 0.8238, 0.7876], ["Zn", 0.6815, 0.3295, 0.7196], ["Ti", 0.8295, 0.4905, 0.6386], ["O", 0.8939, 0.0512, 0.8661], ["O", 0.7342, 0.1867, 0.727], ["O", 0.1805, 0.1833, 0.8647], ["O", 0.3694, 0.3688, 0.66], ["Zn", 0.027, 0.2475, 0.8593], ["O", 0.1811, 0.8325, 0.6161], ["Zn", 0.0562, 0.9795, 0.7733], ["O", 0.9641, 0.9816, 0.9613], ["Zn", 0.449, 0.879, 0.8423], ["O", 0.4818, 0.9594, 0.96], ["O", 0.8601, 0.6695, 0.6162], ["O", 0.6764, 0.7583, 0.8699], ["Zn", 0.4523, 0.7135, 0.7354], ["O", 0.193, 0.364, 0.6154], ["Ti", 0.3241, 0.0117, 0.6386], ["O", 0.3062, 0.9954, 0.7064], ["O", 0.0034, 0.5163, 0.9628], ["Zn", 0.6865, 0.0149, 0.7012], ["Zn", 0.9055, 0.7988, 0.9377], ["Ti", 0.7275, 0.9335, 0.8813], ["O", 0.3657, 0.6734, 0.9644], ["O", 0.9871, 0.5097, 0.6164], ["O", 0.385, 0.7022, 0.7725], ["O", 0.1797, 0.8309, 0.9606], ["O", 0.3554, 0.8518, 0.6597], ["O", 0.8762, 0.9127, 0.9118], ["Zn", 0.7675, 0.0955, 0.8267], ["Zn", 0.1118, 0.7581, 0.8167], ["O", 0.4978, 0.6739, 0.6583], ["Zn", 0.9354, 0.3462, 0.7313], ["O", 0.9627, 0.1381, 0.6609], ["O", 0.6527, 0.3473, 0.9616], ["O", 0.2767, 0.0719, 0.7601], ["O", 0.4527, 0.6718, 0.9188], ["Ti", 0.3302, 0.8502, 0.697], ["O", 0.2554, 0.778, 0.9099], ["O", 0.3547, 0.1731, 0.963], ["O", 0.3469, 0.1588, 0.6156], ["O", 0.4825, 0.1688, 0.6568], ["O", 0.669, 0.3463, 0.6158], ["O", 0.6329, 0.9831, 0.8554], ["O", 0.4619, 0.477, 0.9629], ["O", 0.6619, 0.4829, 0.6574], ["O", 0.4905, 0.8759, 0.7128], ["O", 0.1071, 0.1732, 0.7783], ["Ti", 0.3364, 0.5062, 0.9437], ["O", 0.493, 0.9947, 0.6175], ["O", 0.2184, 0.4733, 0.8084], ["O", 0.9381, 0.263, 0.8273], ["O", 0.677, 0.6453, 0.7096], ["O", 0.1815, 0.6788, 0.7065], ["O", 0.8625, 0.3731, 0.9218], ["O", 0.191, 0.1897, 0.7181], ["O", 0.1564, 0.9591, 0.6556], ["Ti", 0.5261, 0.8319, 0.9422], ["Zn", 0.216, 0.5163, 0.6958], ["Zn", 0.2967, 0.6381, 0.8935], ["Ti", 0.124, 0.6755, 0.937], ["Ti", 0.2985, 0.3526, 0.8793], ["Zn", 0.9488, 0.652, 0.7546], ["O", 0.1867, 0.5123, 0.6567], ["O", 0.976, 0.6691, 0.9183], ["Ti", 0.8602, 0.0387, 0.9389], ["Zn", 0.9855, 0.6017, 0.6962], ["O", 0.8224, 0.6417, 0.9615], ["Zn", 0.0488, 0.2934, 0.7952], ["Zn", 0.1821, 0.5841, 0.7769], ["O", 0.3549, 0.6746, 0.6159], ["O", 0.3393, 0.8908, 0.8159], ["O", 0.3548, 0.5268, 0.7198], ["O", 0.1, 0.6524, 0.849], ["Ti", 0.8371, 0.0065, 0.6386], ["O", 0.3917, 0.6928, 0.8572], ["Zn", 0.6633, 0.6564, 0.6686], ["O", 0.0561, 0.6485, 0.7829], ["O", 0.8374, 0.9801, 0.7132], ["Zn", 0.9969, 0.3335, 0.6589]]}, "definitions": "The barrier for holes is the channel's valence edge less the insulator's, and that for electrons is the insulator's conduction edge less the channel's. By our own rule, the glass's valence edge passes over one filled level for every 20 anions, which in oxides usually puts it 0.2 to 0.7 eV under the highest, and with nitrogen can put it further. Its conduction edge passes over up to as many empty levels that are spread over fewer than ten atoms.", "run_times": ["r²SCAN and HSE06 on the channel's crystal (4 atoms): 11 s on 16 vCPUs (Intel Xeon).", "melt, quench and vibrations of the glass with PET-MAD, 6 runs (120 atoms): 2,623 to 2,769 s each on 4 vCPUs (AMD EPYC).", "r²SCAN relaxation of the glass in the DFT code, 6 runs (120 atoms): 228 to 1,535 s each on 16 vCPUs (AMD EPYC, Intel Xeon).", "levels of the glass in the DFT code, once with HSE06 and twice with dielectric-dependent PBE0, 6 runs (120 atoms): 412 to 1,030 s each on 16 vCPUs (AMD EPYC, Intel Xeon).", "melt and quench of the insulator on the channel with PET-MAD, 10 runs (304 atoms): 596 to 3,582 s each on 16 vCPUs (AMD EPYC, Intel Xeon).", "r²SCAN relaxation of the stack in the DFT code, 10 runs (394 atoms): 591 to 1,697 s each on 16 vCPUs (Intel Xeon)."]}